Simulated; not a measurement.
{"formula": "C10H22O4", "space_group": "P2_1/c", "property": "relaxed structure and formation energy", "method": {"name": "r²SCAN+rVV10", "program": "dft", "known_error": "On molecular and organic crystals with hydrogen in our tests, none with a Hubbard U, it put 14 formation energies 0.1 eV per atom below their measured enthalpies, and made volumes 5% too small, on average. Its competing phases and elements may have used any of our builds. Put on one zero, their energies agreed within 0.13 meV per atom in nine of ten, but about one magnetic run in fifty ended in another state."}, "notes": ["The hull is built from a list of measured and predicted phases of these elements, in the same method. Most of those were relaxed by a learned potential and then loosely by DFT, which in a few left the potential's cell as it was.", "The formation energy leaves out zero-point energy, which matters with so much hydrogen.", "The cohesive energy is relative to free atoms, and not to free molecules.", "An organic compound can lie far above the hull and still keep, since its bonds change only over high barriers.", "The groups are judged by their atoms' distances, and leave out bonds to metals.", "A label such as C1 counts that element's sites, in the structure's order.", "The formation energy is relative to graphite, H₂ molecules and O₂ molecules.", "Our list of phases has no other structure of this formula, so none was compared.", "In a crystal of molecules, the gap in r²SCAN+rVV10 was typically 35 to 45% narrower than by G₀W₀ in our tests."], "structure": {"cell": {"a": 8.378, "b": 6.804, "c": 9.488, "beta": 101.62}, "sites": [["C", "4e", 0.0171, 0.1059, 0.4815], ["C", "4e", 0.1252, 0.7036, 0.1211], ["C", "4e", 0.2804, 0.721, 0.0632], ["C", "4e", 0.4197, 0.6844, 0.6697], ["C", "4e", 0.4177, 0.2054, 0.8771], ["H", "4e", 0.0188, 0.6261, 0.7379], ["H", "4e", 0.0673, 0.1496, 0.0985], ["H", "4e", 0.1209, 0.1074, 0.4266], ["H", "4e", 0.1512, 0.6157, 0.22], ["H", "4e", 0.2564, 0.6962, 0.462], ["H", "4e", 0.3172, 0.5729, 0.0377], ["H", "4e", 0.3182, 0.1392, 0.7997], ["H", "4e", 0.3916, 0.5296, 0.6834], ["H", "4e", 0.3875, 0.1393, 0.3857], ["H", "4e", 0.4279, 0.7474, 0.2757], ["H", "4e", 0.4208, 0.1382, 0.9823], ["O", "4e", 0.0598, 0.2087, 0.6142], ["O", "4e", 0.0734, 0.6053, 0.6569]], "relaxed_in": "r²SCAN+rVV10", "before_relaxation": {"source": "a measured one from the Crystallography Open Database", "space_group": "P2_1/c", "cell": {"a": 8.547, "b": 6.899, "c": 9.743, "beta": 101.65}, "sites": [["C", "4e", 0.0157, 0.1054, 0.4822], ["C", "4e", 0.1237, 0.7003, 0.119], ["C", "4e", 0.2758, 0.7196, 0.0623], ["C", "4e", 0.415, 0.6974, 0.6678], ["C", "4e", 0.4265, 0.215, 0.8793], ["H", "4e", 0.029, 0.6186, 0.7222], ["H", "4e", 0.0632, 0.1754, 0.097], ["H", "4e", 0.1105, 0.1082, 0.4383], ["H", "4e", 0.1476, 0.6216, 0.2057], ["H", "4e", 0.2547, 0.6965, 0.4794], ["H", "4e", 0.3058, 0.5916, 0.0326], ["H", "4e", 0.3421, 0.16, 0.8083], ["H", "4e", 0.394, 0.5602, 0.6832], ["H", "4e", 0.4038, 0.1493, 0.3927], ["H", "4e", 0.4228, 0.7349, 0.2573], ["H", "4e", 0.4325, 0.1457, 0.9668], ["O", "4e", 0.0542, 0.2072, 0.6123], ["O", "4e", 0.0738, 0.6102, 0.6543]]}}, "values": {"formation_energy_eV_per_atom": -0.378, "energy_above_hull_meV_per_atom": 103, "cohesive_energy_eV_per_atom": 4.26, "band_gap_eV": 6.21, "gap_is_direct": false, "least_direct_gap_eV": 6.33, "density_g_per_cm3": 1.29, "volume_Å3_per_atom": 7.36, "magnetic_order": "none", "covalent_groups_of_non_metals_per_formula_unit": {"C10H22O4": 1}, "dimensions_of_bonding": 0, "is_polar": false, "nearest_neighbours_Å": {"H–O": 0.98, "C–H": 1.09}, "neighbours": {"C1 and C2": "1 H at 1.10 Å, 1 O at 1.42 to 1.43 Å and 2 C at 1.51 to 1.53 Å", "C3 and C4": "2 H at 1.09 to 1.10 Å (106 to 107° apart) and 2 C at 1.51 to 1.52 Å (C–C–C 112 to 113°)", "C5": "3 H at 1.09 Å and 1 C at 1.52 Å", "H1 and H2": "1 O at 0.98 Å, facing 1 O at 1.76 to 1.82 Å (O–H···O 153 to 169°)", "H3, H4, H5, H6, H7, H8, H9, H10 and H11": "1 C at 1.09 to 1.10 Å", "O1 and O2": "1 H at 0.98 Å and 1 C at 1.42 to 1.43 Å"}, "lowest_mixture_of_other_formulas": [{"formula": "CH4", "space_group": "I-43m", "share_of_atoms": 0.486, "formation_energy_eV_per_atom": -0.258, "structure_is_from": "the Materials Project"}, {"formula": "H2O", "space_group": "R-3", "share_of_atoms": 0.333, "formation_energy_eV_per_atom": -1.067, "structure_is_from": "the Materials Project"}, {"formula": "C", "share_of_atoms": 0.181}], "energy_above_that_mixture_meV_per_atom": 103}, "measured": ["Measured at 223 K: a = 8.547 Å, b = 6.899 Å, c = 9.743 Å and β = 101.65° (Journal of Organic Chemistry, 2006; COD 4021953). The relaxed volume is 5.8% smaller. In the measured cell, the relaxed fractional coordinates put every atom but H within 0.10 Å of its measured place, and every H within 0.25 Å. A measured place of H is often rough, above all where it was found with X-rays, which hardly see H and put it too near the atom that it is bonded to."], "notes_on_the_results": {"notes": ["DFT reaches this structure both by itself and after a learned potential has taken the relaxation's first steps. No distortion of lower symmetry was looked for, except any that an order of spins or orbitals brings, so the crystal may be unstable against one.", "Its volume ends 6% smaller than in the measured structure from which it began. The calculation leaves out thermal and zero-point expansion.", "The strongest bonds, judged by their lengths, form separate C₁₀H₂₂O₄ groups, and the shortest contact between those is H–O at 1.76 Å. Between atoms other than H it is O–O at 2.73 Å.", "No moments survive from a start with parallel spins.", "The band gap is indirect, from the zone-boundary point k = (0, 0.5, 0.5) to Γ. The least direct gap lies at a point near k = (0, 0.3, 0). Here k is in the reciprocal axes of the conventional cell."]}, "run_times": {"relaxation_and_ground_state": ["The learned potential PET-MAD, first guess at the structure, which DFT may not use (72 atoms): 31 s on 4 vCPUs (Intel Xeon).", "r²SCAN+rVV10 single point, 2 runs (72 atoms, 18 k-points, spin-polarised): 12 to 15 s each on 16 vCPUs (Intel Xeon).", "r²SCAN+rVV10 relaxation, 5 runs (72 atoms): from 12 s (18 k-points, 2 steps) to 28 s (18 k-points, 11 steps) on 16 vCPUs (Intel Xeon), summing to 99 s.", "r²SCAN+rVV10 single point with band energies, 6 runs (72 atoms, 18 k-points): from 7 s (bands at 10 k-points) to 30 s (bands at 66 k-points) on 16 vCPUs (Intel Xeon), summing to 93 s.", "Together these used 60 vCPU-minutes."]}}